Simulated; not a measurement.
{"formula": "Tl2Sr3Br8", "space_group": "C2/m", "property": "orbital make-up of the electronic states", "method": {"name": "r²SCAN+rVV10, with Löwdin's projections of the states", "program": "our DFT code", "known_error": "In our tests on 61 crystals, our DFT code and VASP agreed within 0.05 eV on a centre and 1 point on a share nine times in ten, but another choice of orbitals often changes a share by 10 to 60% of itself, and typically moves a centre by 0.1 eV, or by 0.3 for an early metal's d and 0.7 for a metal's p."}, "notes": ["Our DFT code projects the states on free atoms' orbitals, made orthogonal by Löwdin's method, and our own script averages over energy, so counts and shares are approximate.", "A shell's centre is the mean energy of the middle 80% of its filled states, over all its element's atoms, and its marks are the means around their 10% and 90% points. Its count includes its share of the bonds, so a formally empty shell has one too.", "Energies are from the valence-band top, and states are counted down to −17 eV. A shell may have gaps between its marks, so its centre is a mean and needn't be a level. Weight in a distant band can pull a mark far out, and the centre too.", "The shares of the highest filled and the lowest empty state are means over any states that are degenerate with them. Those within 0.3 eV can differ, since a flatter band nearby can outweigh that state.", "The rest of the states lies in shells that aren't named, such as most elements' outer s, or in no orbital, as between the atoms. Most metals' empty p shells aren't projected on, so their neighbours' counts and shares take in part of that weight.", "The empty d shell of Sr is projected on for the shares, and not for the counts.", "The d shell of Sr is wide enough to take in part of the neighbours' states, so its weight in the filled states can be too high.", "These states are calculated without spin–orbit coupling, which would split Br 4p and Tl 6p.", "The remaining notes are on the crystal's structure and ground state.", "Without spin–orbit coupling, the gap in r²SCAN+rVV10 of a halide of Tl or Pb is typically about 10% too narrow.", "With spin–orbit coupling a gap in r²SCAN+rVV10 is usually too narrow, so it needn't be nearer the real one than the gap without."], "values": {"filled_shells": {"Tl 6s": {"electrons_per_atom": 2.0, "centre_eV": -3.1, "lower_mark_eV": -4.1, "upper_mark_eV": -0.2}, "Tl 6p": {"electrons_per_atom": 0.7, "centre_eV": null, "lower_mark_eV": null, "upper_mark_eV": -1.1}, "Br 4p": {"electrons_per_atom": 5.7, "centre_eV": -1.34, "lower_mark_eV": -2.2, "upper_mark_eV": -0.6}}, "shares_within_0.3_eV_of_the_valence_band_top_percent": {"Br 4p": 71, "Tl 6s": 24, "Sr 4d": 3, "the rest": 1}, "shares_within_0.3_eV_of_the_conduction_band_bottom_percent": {"Tl 6p": 69, "Br 4p": 3, "Sr 4d": 2, "the rest": 26}, "shares_of_the_highest_filled_state_percent": {"Br 4p": 72, "Tl 6s": 26, "Sr 4d": 1, "the rest": 1}, "shares_of_the_lowest_empty_state_percent": {"Tl 6p": 68, "Br 4p": 2, "Sr 4d": 1, "the rest": 29}}, "structure": {"cell": {"a": 15.913, "b": 8.983, "c": 7.696, "beta": 109.54}, "sites": [["Tl", "4i", 0.2702, 0, 0.8416], ["Sr", "2a", 0, 0, 0], ["Sr", "4h", 0, 0.2595, 0.5], ["Br", "4i", 0.1078, 0, 0.4121], ["Br", "4i", 0.3805, 0, 0.5537], ["Br", "8j", 0.114, 0.2316, 0.9024]], "relaxed_in": "r²SCAN+rVV10", "starting_structure": "a calculated one from the Alexandria database"}, "ground_state": {"method": "r²SCAN+rVV10", "program": "our DFT code", "energy_above_hull_meV_per_atom": 83, "magnetic_order": "none"}, "notes_on_the_results": {"notes": ["Part of Tl 6p lies far down, among the s bands, which pull its lower mark down to −13.5 eV, and can pull its centre too, which comes out at −3.70 eV, so neither is given as a value."]}, "run_times": {"this_property": ["Our DFT code, r²SCAN+rVV10 single point with density of states, 2 runs (13 atoms, 4×4×4 k-mesh, 8×8×8 k-mesh for the density of states): 35 to 63 s each on 16 vCPUs.", "Of these, the runs added for the analysis of the shells (methods run: r²SCAN+rVV10) used 17 vCPU-minutes.", "Of these, the runs added for the analysis of the band edges (methods run: r²SCAN+rVV10) used 9.3 vCPU-minutes.", "A calculation may also rest on runs that weren't added for it."]}}